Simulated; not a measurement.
{"subject": "A step of wet etching: the Si–N bond of Si(NH₂)₂F–N(SiH₃)₂, attacked in water by HO₂⁻, keeping its O–O bond, with 3 further water molecules", "context": "The cluster is a free molecule that stands for one site of silicon nitride, with no lattice to hold it. The etchant is met in the SC-1 clean. Clusters and etchants are crossed systematically, so this needn't be a workable etch, and one step's rate isn't a film's etch rate.", "cluster_smiles": "N[Si:1](N)(F)[N:2]([SiH3])[SiH3]", "etchant_smiles": "[O-:3]O", "numbered_atoms": "1 is the centre, 2 leaves it, and 3 or an atom like it attacks. Protons on N, O, S and halogens are free to move, so the names are of the starting forms.", "total_charge": -1, "method": {"search": "A learned potential (OrbMol-v2), with a correction for the solvent that we fitted to DFT, searched at random for the complexes, intermediates and saddles, with protons passing directly or by way of the other molecules. It kept only paths on which the named etchant breaks the named bond, though a water may bind the centre too, and which leave the cluster's other bonds whole. So an attack by another of the molecules, on another bond or on a capping group may be faster. Most of that search ran on a quicker network that we taught to copy the potential, which then refined the lowest. All structures are closed shells, so no path by way of radicals, or of the solid's own electrons and holes, was searched.", "structures_and_vibrations": "B3LYP-D4 in PySCF, in a C-PCM continuum of water with SMD's radii (but at least 2 Å for metals), then converged the lowest candidates, followed each saddle downhill to both its ends by relaxations in short steps, and gave the vibrations, by differences of its forces. Its basis is def2-SVP on H to F, and def2-TZVP on heavier atoms without the main groups' f functions, with diffuse functions on N, chalcogens and halogens. Every structure, vibration and energy here is from DFT or beyond. ", "energies": "Final energies are single points by PySCF, in the def2-TZVPD basis with density fitting, in SMD's continuum of water at 25 °C, with SMD18's radii for Br and I and at least 2 Å for each metal. Elements past Kr have def2's scalar-relativistic core potentials, and there is no other relativity, no spin–orbit coupling and no counterpoise correction. The second continuum is C-PCM, with 1.2 times the van der Waals radii (1.32 Å for H, and at least 2.4 Å for metals) and no surface tensions. The values in a vacuum are on the same structures. There most ions with two or more negative charges don't bind their last electrons, which only the basis holds in. CCSD(T) is a composite estimate of its basis limit in a vacuum, with ωB97M-V's solvation energy added: Hartree–Fock in quadruple zeta, MP2's correlation extrapolated from triple and quadruple zeta (both by PySCF), and Psi4's DLPNO-CCSD(T) less its local MP2 in triple zeta, with its normal cut-offs, but for a tight one on pairs and looser ones on triples. The bases are jun-cc-pV(n+d)Z for H, B to F and Al to Cl, cc-pwCVnZ for the d block, and aug-cc-pwCVnZ less its highest diffuse shell for the heavier p block, with core potentials from Cu on. The d block's outer cores and the heavier p block's d shells are correlated, and other cores are frozen. On 14 small reactions of ours, the local approximation was 0.014 eV (0.6% of their mean size) from canonical CCSD(T) on average, and at most 0.04 eV (3%), and bound every complex a little too weakly.", "charges_and_bond_orders": "Charges, Wiberg's bond orders (both in intrinsic atomic orbitals) and frontier levels are ωB97M-V's in SMD. Atoms are numbered by their lines in that point's own structure, and angles are in degrees.", "free_energies": "A free energy adds to each method's energy the zero-point and thermal terms of a rigid rotor and harmonic oscillator, with Grimme's free-rotor entropy for soft modes, at 1 mol/L. Each state is the lowest arrangement that was found for it, with no symmetry number or entropy of conformers, so values are for one bond. Changes of conformer and of hydrogen bonds, the moves of protons away from an intermediate's centre or within the reactants' and products' complexes, and a metal's uptake of water are all taken to be fast.", "barriers_and_rates": "The barrier is the largest rise in free energy along the path, from the separate reactants, their complex, or any intermediate that is reached before that rise's top. B3LYP-D4, with estimated thermal terms, judges which minima off the path are so reached. But where such a minimum seemed deep enough to raise the barrier, and its way in lay within about 30 kJ/mol of that top, ωB97M-V at 25 °C settles it for all methods. Every method's barrier is along the path that is lowest by ωB97M-V, which needn't be its own lowest. Rates are Eyring's, with no tunnelling or recrossing. The continuum is that of pure water at 25 °C at every temperature, which is a rough stand-in for a hot or concentrated bath, and its own entropy is counted in the energy. Bringing molecules together costs a gas's entropy here, so a barrier from the separate reactants probably grows too fast with temperature, by roughly 15 kJ/mol in 100 K, and these rates give no reliable activation energy."}, "known_errors": "These calculations missed their check against measurements, in every method. On 31 measured rates of molecules in water, ωB97M-V's barriers are 13 kJ/mol (17%) off on average, which is over a hundredfold in rate. It orders 49 of 53 clearly different pairs of molecules' rates rightly, but its differences are about as far off as the measured ones are large. Against 19 etch rates of Si, Ge and their compounds, each taken as one site's barrier, it's 27 kJ/mol (30%) off, and orders only 16 of 21 clear pairs rightly, so it doesn't predict selectivities. Its 22 activation energies are 30 kJ/mol (51%) too low on average. No molecule tested an oxidation, fluoride's attack on Si, or any bond of Si or Ge but Si–O, and nothing tested HfO₂, ZrO₂, a low-k film or any III–V compound but AlN. For Si–N bonds, ωB97M-V's barriers are 38 kJ/mol (40%) too low on average against six etch rates of silicon nitride, and they wrongly make it faster than silica in dilute HF. In our own tests, three new searches in place of the one, with an earlier and less thorough way of following them up, moved 102 barriers by 4 kJ/mol (6%) on average, 13 of them by over 10, and by at most 26. Converging and vibrating the structures again in a triple-zeta basis on every atom moved 21 smaller cases' barriers by 1.2 kJ/mol (1.4%) on average, and by at most 4. The forces leave out the grid's response. Adding it, on a finer grid, moved 34 structures' free energies by 0.3 kJ/mol on average (0.4% of a typical barrier), and by at most 3.", "separate_reactants": {"about": "The zero of every level is the cluster alone at 1 mol/L, and the etchant together with its waters at 1 mol/L, each in the continuum. The etchant's waters are arranged as in a further search, for forms with fewer hydrogen bonds, whose softer vibrations lower the free energy. ", "cluster": {"centre": "Si2", "centre's_charge": 1.84, "centre's_neighbours": [{"atoms": "Si2–N5", "group": "N(Si)(Si), which leaves", "length_ang": 1.726, "bond_order": 0.73, "charge": -1.35, "hydrogen_bonds_accepted": 0}, {"atoms": "Si2–N1", "group": "NH₂", "length_ang": 1.691, "bond_order": 0.86, "charge": -1.05, "hydrogen_bonds_accepted": 0, "angle_from_the_leaving_atom": 110}, {"atoms": "Si2–N3", "group": "NH₂", "length_ang": 1.693, "bond_order": 0.84, "charge": -1.05, "hydrogen_bonds_accepted": 0, "angle_from_the_leaving_atom": 114}, {"atoms": "Si2–F4", "group": "F", "length_ang": 1.635, "bond_order": 0.59, "charge": -0.6, "hydrogen_bonds_accepted": 0, "angle_from_the_leaving_atom": 105}], "highest_filled_eV": -9.844, "lowest_empty_eV": 0.848}, "etchant_with_its_waters": {"molecules": "HO₂⁻ + 3 H₂O", "highest_filled_eV": -8.871, "imaginary_modes_counted_as_real_per_cm": ["54i"]}}, "mechanism": "associative: the centre takes a new group, and the bond breaks afterwards", "lowest_path_found": [{"point": "the reactants' complex", "molecules": "Si₃H₁₀N₃F + HO₂⁻ + 3 H₂O", "free_energy_at_25_C_kJ_per_mol": {"ωB97M-V": 29.5, "PBE0-D3(BJ)": 25.4, "r²SCAN-D4": 23.7, "LC-ωPBE-D3(BJ)": 31.4, "ωB97M-V in C-PCM": 33.9}, "energy_without_thermal_terms_by_ωB97M-V_kJ_per_mol": -36.9, "centre": "Si2", "centre's_charge": 1.84, "centre's_neighbours": [{"atoms": "Si2–N5", "group": "N(Si)(Si), which leaves", "length_ang": 1.724, "bond_order": 0.74, "charge": -1.35, "hydrogen_bonds_accepted": 0}, {"atoms": "Si2–N1", "group": "NH₂", "length_ang": 1.714, "bond_order": 0.8, "charge": -1.02, "hydrogen_bonds_accepted": 1, "angle_from_the_leaving_atom": 110}, {"atoms": "Si2–N3", "group": "NH₂", "length_ang": 1.686, "bond_order": 0.86, "charge": -1.06, "hydrogen_bonds_accepted": 0, "angle_from_the_leaving_atom": 115}, {"atoms": "Si2–F4", "group": "F", "length_ang": 1.633, "bond_order": 0.6, "charge": -0.59, "hydrogen_bonds_accepted": 0, "angle_from_the_leaving_atom": 106}], "imaginary_modes_counted_as_real_per_cm": ["19i"]}, {"point": "saddle 1", "what": "Between the two ends of its descents, Si2–O11 forms and H26 moves from O11 to O9.", "unstable_mode_per_cm": "93i", "that_mode_mostly_changes": ["Si2–O11"], "free_energy_at_25_C_kJ_per_mol": {"ωB97M-V": 50.5, "PBE0-D3(BJ)": 53.1, "r²SCAN-D4": 46.3, "LC-ωPBE-D3(BJ)": 54.1, "ωB97M-V in C-PCM": 56.0}, "energy_without_thermal_terms_by_ωB97M-V_kJ_per_mol": -28.7, "centre": "Si2", "centre's_charge": 1.8, "centre's_neighbours": [{"atoms": "Si2–N5", "group": "N(Si)(Si), which leaves", "length_ang": 1.744, "bond_order": 0.69, "charge": -1.34, "hydrogen_bonds_accepted": 0}, {"atoms": "Si2–N1", "group": "NH₂", "length_ang": 1.73, "bond_order": 0.77, "charge": -1.0, "hydrogen_bonds_accepted": 1, "angle_from_the_leaving_atom": 116}, {"atoms": "Si2–N3", "group": "NH₂", "length_ang": 1.704, "bond_order": 0.83, "charge": -1.02, "hydrogen_bonds_accepted": 0, "angle_from_the_leaving_atom": 114}, {"atoms": "Si2–F4", "group": "F", "length_ang": 1.672, "bond_order": 0.54, "charge": -0.63, "hydrogen_bonds_accepted": 0, "angle_from_the_leaving_atom": 101}, {"atoms": "Si2–O11", "group": "OH₂", "length_ang": 2.294, "bond_order": 0.2, "charge": -0.77, "hydrogen_bonds_accepted": 0, "angle_from_the_leaving_atom": 86}], "other_changing_bonds": [{"atoms": "O9–H26", "length_ang": 1.56, "bond_order": 0.19}, {"atoms": "O11–H26", "length_ang": 1.024, "bond_order": 0.67}], "other_imaginary_modes_counted_as_real_per_cm": ["57i"]}, {"point": "intermediate 1", "what": "an adduct", "molecules": "Si₃H₁₁N₃OF⁻ + H₂O₂ + 2 H₂O", "free_energy_at_25_C_kJ_per_mol": {"ωB97M-V": 2.9, "PBE0-D3(BJ)": 4.9, "r²SCAN-D4": -2.7, "LC-ωPBE-D3(BJ)": 7.2, "ωB97M-V in C-PCM": 2.6}, "energy_without_thermal_terms_by_ωB97M-V_kJ_per_mol": -94.3, "centre": "Si2", "centre's_charge": 1.77, "centre's_neighbours": [{"atoms": "Si2–N5", "group": "N(Si)(Si), which leaves", "length_ang": 1.773, "bond_order": 0.69, "charge": -1.32, "hydrogen_bonds_accepted": 0}, {"atoms": "Si2–N1", "group": "NH₂", "length_ang": 1.77, "bond_order": 0.71, "charge": -0.98, "hydrogen_bonds_accepted": 1, "angle_from_the_leaving_atom": 120}, {"atoms": "Si2–N3", "group": "NH₂", "length_ang": 1.762, "bond_order": 0.72, "charge": -0.99, "hydrogen_bonds_accepted": 1, "angle_from_the_leaving_atom": 122}, {"atoms": "Si2–F4", "group": "F", "length_ang": 1.765, "bond_order": 0.43, "charge": -0.65, "hydrogen_bonds_accepted": 0, "angle_from_the_leaving_atom": 89}, {"atoms": "Si2–O11", "group": "OH", "length_ang": 1.794, "bond_order": 0.51, "charge": -0.86, "hydrogen_bonds_accepted": 2, "angle_from_the_leaving_atom": 94}]}, {"point": "saddle 2", "what": "Between the two ends of its descents, H23 moves from O9 to N3.", "unstable_mode_per_cm": "830i", "that_mode_mostly_changes": ["O9–H23", "N3–H23"], "free_energy_at_25_C_kJ_per_mol": {"ωB97M-V": 15.3, "PBE0-D3(BJ)": 11.7, "r²SCAN-D4": 1.1, "LC-ωPBE-D3(BJ)": 16.4, "ωB97M-V in C-PCM": 15.2}, "energy_without_thermal_terms_by_ωB97M-V_kJ_per_mol": -72.9, "centre": "Si2", "centre's_charge": 1.79, "centre's_neighbours": [{"atoms": "Si2–N5", "group": "N(Si)(Si), which leaves", "length_ang": 1.764, "bond_order": 0.71, "charge": -1.31, "hydrogen_bonds_accepted": 0}, {"atoms": "Si2–N1", "group": "NH₂", "length_ang": 1.752, "bond_order": 0.75, "charge": -0.99, "hydrogen_bonds_accepted": 1, "angle_from_the_leaving_atom": 125}, {"atoms": "Si2–N3", "group": "NH₃", "length_ang": 1.816, "bond_order": 0.6, "charge": -0.87, "hydrogen_bonds_accepted": 0, "angle_from_the_leaving_atom": 119}, {"atoms": "Si2–F4", "group": "F", "length_ang": 1.758, "bond_order": 0.44, "charge": -0.65, "hydrogen_bonds_accepted": 0, "angle_from_the_leaving_atom": 90}, {"atoms": "Si2–O11", "group": "OH", "length_ang": 1.769, "bond_order": 0.54, "charge": -0.9, "hydrogen_bonds_accepted": 1, "angle_from_the_leaving_atom": 94}], "other_changing_bonds": [{"atoms": "N3–H23", "length_ang": 1.25, "bond_order": 0.48}, {"atoms": "O9–H23", "length_ang": 1.269, "bond_order": 0.38}]}, {"point": "intermediate 2", "what": "an adduct", "molecules": "Si₃H₁₂N₃OF + HO₂⁻ + 2 H₂O", "free_energy_at_25_C_kJ_per_mol": {"ωB97M-V": 6.7, "PBE0-D3(BJ)": 6.8, "r²SCAN-D4": -1.6, "LC-ωPBE-D3(BJ)": 7.8, "ωB97M-V in C-PCM": 16.1}, "energy_without_thermal_terms_by_ωB97M-V_kJ_per_mol": -91.3, "centre": "Si2", "centre's_charge": 1.8, "centre's_neighbours": [{"atoms": "Si2–N5", "group": "N(Si)(Si), which leaves", "length_ang": 1.759, "bond_order": 0.69, "charge": -1.34, "hydrogen_bonds_accepted": 0}, {"atoms": "Si2–N1", "group": "NH₃", "length_ang": 1.978, "bond_order": 0.43, "charge": -0.77, "hydrogen_bonds_accepted": 0, "angle_from_the_leaving_atom": 94}, {"atoms": "Si2–N3", "group": "NH₂", "length_ang": 1.74, "bond_order": 0.77, "charge": -1.01, "hydrogen_bonds_accepted": 1, "angle_from_the_leaving_atom": 122}, {"atoms": "Si2–F4", "group": "F", "length_ang": 1.73, "bond_order": 0.47, "charge": -0.64, "hydrogen_bonds_accepted": 0, "angle_from_the_leaving_atom": 93}, {"atoms": "Si2–O11", "group": "OH", "length_ang": 1.688, "bond_order": 0.69, "charge": -0.89, "hydrogen_bonds_accepted": 1, "angle_from_the_leaving_atom": 115}]}, {"point": "saddle 3", "what": "Between the two ends of its descents, Si2–O8 forms, H14 moves from O10 to N1 and H24 moves from O8 to O10.", "unstable_mode_per_cm": "937i", "that_mode_mostly_changes": ["N1–H14", "O10–H14"], "free_energy_at_25_C_kJ_per_mol": {"ωB97M-V": 50.2, "PBE0-D3(BJ)": 48.9, "r²SCAN-D4": 31.8, "LC-ωPBE-D3(BJ)": 51.4, "ωB97M-V in C-PCM": 49.3}, "energy_without_thermal_terms_by_ωB97M-V_kJ_per_mol": -41.8, "centre": "Si2", "centre's_charge": 1.77, "centre's_neighbours": [{"atoms": "Si2–N5", "group": "N(Si)(Si), which leaves", "length_ang": 1.808, "bond_order": 0.61, "charge": -1.33, "hydrogen_bonds_accepted": 0}, {"atoms": "Si2–N1", "group": "NH₂", "length_ang": 1.856, "bond_order": 0.58, "charge": -0.89, "hydrogen_bonds_accepted": 1, "angle_from_the_leaving_atom": 99}, {"atoms": "Si2–N3", "group": "NH₃", "length_ang": 1.981, "bond_order": 0.44, "charge": -0.74, "hydrogen_bonds_accepted": 0, "angle_from_the_leaving_atom": 92}, {"atoms": "Si2–F4", "group": "F", "length_ang": 1.711, "bond_order": 0.48, "charge": -0.63, "hydrogen_bonds_accepted": 0, "angle_from_the_leaving_atom": 95}, {"atoms": "Si2–O8", "group": "OH(O)", "length_ang": 2.106, "bond_order": 0.31, "charge": -0.43, "hydrogen_bonds_accepted": 0, "angle_from_the_leaving_atom": 172}, {"atoms": "Si2–O11", "group": "OH", "length_ang": 1.699, "bond_order": 0.65, "charge": -0.97, "hydrogen_bonds_accepted": 0, "angle_from_the_leaving_atom": 98}], "other_changing_bonds": [{"atoms": "N1–H14", "length_ang": 1.343, "bond_order": 0.4}, {"atoms": "O10–H14", "length_ang": 1.177, "bond_order": 0.47}]}, {"point": "intermediate 3", "what": "an adduct", "molecules": "Si₃H₁₃N₃O₃F⁻ + 2 H₂O", "free_energy_at_25_C_kJ_per_mol": {"ωB97M-V": -22.0, "PBE0-D3(BJ)": -17.1, "r²SCAN-D4": -33.4, "LC-ωPBE-D3(BJ)": -19.2, "ωB97M-V in C-PCM": -19.0}, "energy_without_thermal_terms_by_ωB97M-V_kJ_per_mol": -124.5, "centre": "Si2", "centre's_charge": 1.78, "centre's_neighbours": [{"atoms": "Si2–N5", "group": "N(Si)(Si), which leaves", "length_ang": 1.842, "bond_order": 0.58, "charge": -1.32, "hydrogen_bonds_accepted": 0}, {"atoms": "Si2–N1", "group": "NH₃", "length_ang": 1.977, "bond_order": 0.42, "charge": -0.75, "hydrogen_bonds_accepted": 0, "angle_from_the_leaving_atom": 91}, {"atoms": "Si2–N3", "group": "NH₃", "length_ang": 1.979, "bond_order": 0.42, "charge": -0.75, "hydrogen_bonds_accepted": 0, "angle_from_the_leaving_atom": 91}, {"atoms": "Si2–F4", "group": "F", "length_ang": 1.73, "bond_order": 0.46, "charge": -0.63, "hydrogen_bonds_accepted": 0, "angle_from_the_leaving_atom": 89}, {"atoms": "Si2–O8", "group": "O(O)", "length_ang": 1.787, "bond_order": 0.56, "charge": -0.64, "hydrogen_bonds_accepted": 0, "angle_from_the_leaving_atom": 173}, {"atoms": "Si2–O11", "group": "OH", "length_ang": 1.713, "bond_order": 0.62, "charge": -0.97, "hydrogen_bonds_accepted": 0, "angle_from_the_leaving_atom": 93}]}, {"point": "saddle 4", "what": "Between the two ends of its descents, H23 moves from N1 to O9.", "unstable_mode_per_cm": "869i", "that_mode_mostly_changes": ["N1–H23", "O9–H23"], "free_energy_at_25_C_kJ_per_mol": {"ωB97M-V": -0.3, "PBE0-D3(BJ)": 2.1, "r²SCAN-D4": -14.9, "LC-ωPBE-D3(BJ)": 1.1, "ωB97M-V in C-PCM": 1.5}, "energy_without_thermal_terms_by_ωB97M-V_kJ_per_mol": -90.6, "centre": "Si2", "centre's_charge": 1.76, "centre's_neighbours": [{"atoms": "Si2–N5", "group": "N(Si)(Si), which leaves", "length_ang": 1.835, "bond_order": 0.59, "charge": -1.31, "hydrogen_bonds_accepted": 0}, {"atoms": "Si2–N1", "group": "NH₂", "length_ang": 1.87, "bond_order": 0.56, "charge": -0.91, "hydrogen_bonds_accepted": 1, "angle_from_the_leaving_atom": 176}, {"atoms": "Si2–N3", "group": "NH₃", "length_ang": 1.994, "bond_order": 0.41, "charge": -0.75, "hydrogen_bonds_accepted": 0, "angle_from_the_leaving_atom": 90}, {"atoms": "Si2–F4", "group": "F", "length_ang": 1.75, "bond_order": 0.45, "charge": -0.64, "hydrogen_bonds_accepted": 0, "angle_from_the_leaving_atom": 89}, {"atoms": "Si2–O8", "group": "O(O)", "length_ang": 1.804, "bond_order": 0.55, "charge": -0.61, "hydrogen_bonds_accepted": 0, "angle_from_the_leaving_atom": 89}, {"atoms": "Si2–O11", "group": "OH", "length_ang": 1.761, "bond_order": 0.54, "charge": -0.89, "hydrogen_bonds_accepted": 1, "angle_from_the_leaving_atom": 93}], "other_changing_bonds": [{"atoms": "N1–H23", "length_ang": 1.333, "bond_order": 0.4}, {"atoms": "O9–H23", "length_ang": 1.171, "bond_order": 0.47}]}, {"point": "intermediate 4", "what": "an adduct", "molecules": "Si₃H₁₃N₃O₃F⁻ + 2 H₂O", "free_energy_at_25_C_kJ_per_mol": {"ωB97M-V": -0.7, "PBE0-D3(BJ)": 5.8, "r²SCAN-D4": -9.1, "LC-ωPBE-D3(BJ)": 4.3, "ωB97M-V in C-PCM": -1.6}, "energy_without_thermal_terms_by_ωB97M-V_kJ_per_mol": -96.9, "centre": "Si2", "centre's_charge": 1.75, "centre's_neighbours": [{"atoms": "Si2–N5", "group": "N(Si)(Si), which leaves", "length_ang": 1.843, "bond_order": 0.58, "charge": -1.31, "hydrogen_bonds_accepted": 0}, {"atoms": "Si2–N1", "group": "NH₂", "length_ang": 1.838, "bond_order": 0.61, "charge": -0.98, "hydrogen_bonds_accepted": 1, "angle_from_the_leaving_atom": 176}, {"atoms": "Si2–N3", "group": "NH₃", "length_ang": 2.004, "bond_order": 0.4, "charge": -0.75, "hydrogen_bonds_accepted": 0, "angle_from_the_leaving_atom": 90}, {"atoms": "Si2–F4", "group": "F", "length_ang": 1.753, "bond_order": 0.45, "charge": -0.64, "hydrogen_bonds_accepted": 0, "angle_from_the_leaving_atom": 88}, {"atoms": "Si2–O8", "group": "O(O)", "length_ang": 1.82, "bond_order": 0.52, "charge": -0.59, "hydrogen_bonds_accepted": 0, "angle_from_the_leaving_atom": 87}, {"atoms": "Si2–O11", "group": "OH", "length_ang": 1.764, "bond_order": 0.54, "charge": -0.89, "hydrogen_bonds_accepted": 1, "angle_from_the_leaving_atom": 92}]}, {"point": "saddle 5", "what": "Between the two ends of its descents, Si2–N5 breaks and H13 moves from O8 to N5.", "unstable_mode_per_cm": "100i", "that_mode_mostly_changes": ["Si2–N5"], "free_energy_at_25_C_kJ_per_mol": {"ωB97M-V": 54.3, "PBE0-D3(BJ)": 56.8, "r²SCAN-D4": 39.6, "LC-ωPBE-D3(BJ)": 60.0, "ωB97M-V in C-PCM": 61.8}, "energy_without_thermal_terms_by_ωB97M-V_kJ_per_mol": -40.6, "centre": "Si2", "centre's_charge": 1.79, "centre's_neighbours": [{"atoms": "Si2–N5", "group": "NH(Si)(Si), which leaves", "length_ang": 2.411, "bond_order": 0.2, "charge": -1.19, "hydrogen_bonds_accepted": 0}, {"atoms": "Si2–N1", "group": "NH₃", "length_ang": 1.968, "bond_order": 0.44, "charge": -0.75, "hydrogen_bonds_accepted": 0, "angle_from_the_leaving_atom": 83}, {"atoms": "Si2–N3", "group": "NH₂", "length_ang": 1.785, "bond_order": 0.67, "charge": -0.99, "hydrogen_bonds_accepted": 1, "angle_from_the_leaving_atom": 175}, {"atoms": "Si2–F4", "group": "F", "length_ang": 1.714, "bond_order": 0.49, "charge": -0.63, "hydrogen_bonds_accepted": 0, "angle_from_the_leaving_atom": 82}, {"atoms": "Si2–O9", "group": "O(O)", "length_ang": 1.752, "bond_order": 0.63, "charge": -0.62, "hydrogen_bonds_accepted": 0, "angle_from_the_leaving_atom": 84}, {"atoms": "Si2–O11", "group": "OH", "length_ang": 1.708, "bond_order": 0.64, "charge": -0.94, "hydrogen_bonds_accepted": 0, "angle_from_the_leaving_atom": 84}], "other_changing_bonds": [{"atoms": "N5–H13", "length_ang": 1.094, "bond_order": 0.65}, {"atoms": "O8–H13", "length_ang": 1.513, "bond_order": 0.19}]}, {"point": "the products' complex", "molecules": "SiH₆N₂O₃F⁻ + Si₂H₇N + 2 H₂O", "free_energy_at_25_C_kJ_per_mol": {"ωB97M-V": -16.7, "PBE0-D3(BJ)": -13.0, "r²SCAN-D4": -28.0, "LC-ωPBE-D3(BJ)": -10.5, "ωB97M-V in C-PCM": -15.8}, "energy_without_thermal_terms_by_ωB97M-V_kJ_per_mol": -101.8, "centre": "Si2", "centre's_charge": 1.84, "centre's_neighbours": [{"atoms": "Si2–N5", "group": "NH(Si)(Si), which leaves", "length_ang": 4.018, "bond_order": 0, "charge": -1.21, "hydrogen_bonds_accepted": 0}, {"atoms": "Si2–N1", "group": "NH₃", "length_ang": 1.963, "bond_order": 0.42, "charge": -0.76, "hydrogen_bonds_accepted": 0}, {"atoms": "Si2–N3", "group": "NH₂", "length_ang": 1.734, "bond_order": 0.76, "charge": -1.03, "hydrogen_bonds_accepted": 1}, {"atoms": "Si2–F4", "group": "F", "length_ang": 1.71, "bond_order": 0.5, "charge": -0.65, "hydrogen_bonds_accepted": 0}, {"atoms": "Si2–O8", "group": "O(O)", "length_ang": 1.694, "bond_order": 0.68, "charge": -0.62, "hydrogen_bonds_accepted": 0}, {"atoms": "Si2–O11", "group": "OH", "length_ang": 1.683, "bond_order": 0.69, "charge": -0.93, "hydrogen_bonds_accepted": 0}]}], "net_reaction": {"about": "That bond's reaction with the neutral reagent, between separate molecules in the continuum with no explicit water, each at 1 mol/L but for water, which is pure. Against eight measured equilibria, ωB97M-V's net reactions are 28 kJ/mol (109%) too favourable for the four in which HF replaces a borate's OH, and 6 (47%) off on average for the rest.", "smiles": "N[Si](N)(F)N([SiH3])[SiH3] + OO >> N[Si](N)(F)OO + [SiH3]N[SiH3]", "free_energy_at_25_C_kJ_per_mol": {"ωB97M-V": -18.4, "PBE0-D3(BJ)": -13.3, "r²SCAN-D4": -23.1, "LC-ωPBE-D3(BJ)": -10.1, "CCSD(T)": -19.6, "ωB97M-V in C-PCM": -21.6}, "energy_without_thermal_terms_by_ωB97M-V_kJ_per_mol": -10.2}, "other_saddles_or_held_points": {"about": "These are the structures' own B3LYP-D4 energies, with no thermal terms, above the reactants' complex. None is on the paths above.", "list": [{"between": ["the products' complex", "a side reaction's product"], "is_a_saddle": true, "energy_kJ_per_mol": 9.4, "changing_bonds_ang": ["Si–N 2.38", "N–Si 2.86"]}, {"between": ["the reactants' complex", "an adduct"], "is_a_saddle": true, "energy_kJ_per_mol": 14.6, "changing_bonds_ang": ["Si–O 3.07"]}, {"between": ["the reactants' complex", "an adduct"], "is_a_saddle": true, "energy_kJ_per_mol": 18.3, "changing_bonds_ang": ["Si–O 2.27"]}, {"between": ["intermediate 4", "an adduct"], "is_a_saddle": true, "energy_kJ_per_mol": 18.4, "changing_bonds_ang": ["N–H 1.18", "O–H 1.33"]}, {"between": ["intermediate 4", "intermediate 2"], "is_a_saddle": true, "energy_kJ_per_mol": 19.2, "changing_bonds_ang": ["Si–O 2.88"]}, {"between": ["the products' complex", "intermediate 3"], "is_a_saddle": true, "energy_kJ_per_mol": 30.7, "changing_bonds_ang": ["Si–N 2.57"]}, {"between": ["an adduct", "an adduct"], "is_a_saddle": true, "energy_kJ_per_mol": 32.3, "changing_bonds_ang": ["N–H 1.16", "O–H 1.39"]}, {"between": ["the products' complex", "an adduct"], "is_a_saddle": true, "energy_kJ_per_mol": 39.1, "changing_bonds_ang": ["Si–N 2.33"]}, {"between": ["intermediate 3", "an adduct"], "is_a_saddle": true, "energy_kJ_per_mol": 44.2, "changing_bonds_ang": ["O–H 3.85"]}]}, "starts_in_the_search": 8645, "series": ["Si–N(SiH₃)₂, with NH₂ or F on the centre, in which what changes is the number of F groups on the centre", "Si(NH₂)₂F–N(SiH₃)₂ with each etchant"], "structures_ang": {"the separate cluster": ["N -1.339 1.796 0.476", "Si -0.889 0.515 -0.531", "N -0.374 1.101 -2.033", "F -2.151 -0.463 -0.886", "N 0.255 -0.498 0.272", "Si 1.893 -0.564 -0.332", "Si -0.179 -1.486 1.644", "H -2.050 2.472 0.205", "H -1.213 1.762 1.484", "H -0.314 0.521 -2.866", "H 0.158 1.963 -2.122", "H 2.510 0.783 -0.389", "H 2.661 -1.410 0.616", "H 1.971 -1.177 -1.681", "H 0.676 -1.174 2.817", "H -0.023 -2.931 1.339", "H -1.594 -1.210 1.988"], "the reactants' complex": ["N 1.573 -0.870 -1.312", "Si -0.069 -0.914 -1.802", "N -0.566 0.602 -2.346", "F -0.256 -1.901 -3.089", "N -1.033 -1.584 -0.539", "Si -2.373 -0.651 0.092", "Si -0.806 -3.211 0.048", "O 2.219 1.180 0.552", "O 0.925 1.496 1.156", "O 1.546 3.330 2.932", "O 0.417 -0.469 2.816", "O -0.175 3.042 -0.623", "H 0.258 2.457 0.085", "H 1.925 -1.644 -0.748", "H -0.402 1.464 -1.816", "H -1.326 0.699 -3.015", "H -2.943 -1.448 1.209", "H -1.945 0.669 0.604", "H -3.431 -0.447 -0.928", "H 0.302 -3.829 -0.720", "H -0.448 -3.209 1.490", "H -2.037 -4.022 -0.118", "H 0.607 0.262 2.144", "H 1.977 0.483 -0.110", "H 1.314 2.634 2.237", "H 0.365 -1.286 2.300", "H 2.260 -0.653 -2.037", "H 1.605 4.161 2.438", "H 0.516 3.660 -0.900"], "saddle 1": ["N 1.452 -0.647 -0.751", "Si -0.255 -0.615 -1.028", "N -1.153 0.756 -1.494", "F -0.196 -1.308 -2.549", "N -1.188 -1.797 -0.149", "Si -2.895 -1.523 0.010", "Si -0.366 -3.152 0.556", "O 2.183 2.108 -0.774", "O 1.643 2.376 0.562", "O 3.337 1.107 2.137", "O -0.098 0.515 0.962", "O -0.172 4.229 0.075", "H -0.753 3.842 -0.596", "H 1.805 -0.727 0.201", "H -1.260 1.590 -0.928", "H -1.346 0.922 -2.478", "H -3.484 -2.665 0.754", "H -3.194 -0.280 0.767", "H -3.574 -1.427 -1.307", "H 0.526 -3.807 -0.435", "H 0.479 -2.757 1.715", "H -1.364 -4.142 1.025", "H -0.933 0.891 1.279", "H 1.986 1.141 -0.893", "H 2.692 1.601 1.541", "H 0.548 1.300 0.839", "H 2.000 -1.235 -1.378", "H 3.058 0.182 2.083", "H 0.522 3.521 0.253"], "intermediate 1": ["N 0.386 0.263 1.956", "Si -0.313 0.415 0.337", "N -1.516 -0.782 -0.137", "F -1.619 1.354 1.064", "N 0.091 1.806 -0.686", "Si -0.463 3.378 -0.204", "Si 0.936 1.563 -2.178", "O -0.685 -2.073 2.816", "O -2.022 -1.980 2.262", "O 0.934 -3.188 0.797", "O 0.956 -0.630 -0.383", "O 0.860 -2.316 -2.545", "H -2.444 -0.415 -0.340", "H 0.151 1.006 2.612", "H -1.251 -1.446 -0.862", "H 0.869 -3.188 -2.123", "H -0.189 3.664 1.227", "H -1.900 3.645 -0.475", "H 0.300 4.390 -0.987", "H 2.378 1.235 -2.017", "H 0.315 0.513 -3.022", "H 0.874 2.830 -2.957", "H -1.857 -1.620 1.323", "H 0.981 -2.320 0.337", "H 0.360 -2.984 1.565", "H 1.866 -0.356 -0.197", "H 1.387 0.076 2.012", "H 0.892 -1.680 -1.789", "H -0.277 -1.160 2.593"], "saddle 2": ["N 0.875 0.407 1.387", "Si 0.072 0.331 -0.169", "N -0.760 -1.239 -0.544", "F -1.416 0.799 0.641", "N -0.122 1.684 -1.284", "Si 0.680 1.628 -2.823", "Si -1.186 2.988 -0.852", "O 0.636 -2.290 2.108", "O -0.713 -2.539 1.610", "O -2.281 -1.197 3.302", "O 1.509 -0.298 -0.988", "O 2.255 -2.833 -0.134", "H -1.749 -1.118 -0.772", "H 0.453 0.988 2.108", "H -0.327 -1.777 -1.297", "H 1.743 -2.807 0.704", "H 2.150 1.839 -2.755", "H 0.133 2.734 -3.656", "H 0.418 0.370 -3.565", "H -2.632 2.682 -1.006", "H -0.948 3.481 0.527", "H -0.901 4.130 -1.764", "H -0.743 -1.930 0.497", "H -1.698 -1.718 2.676", "H -2.440 -1.795 4.046", "H 2.315 0.217 -0.842", "H 1.888 0.515 1.403", "H 2.044 -1.953 -0.527", "H 0.745 -1.300 1.970"], "intermediate 2": ["N 1.121 -0.160 -0.039", "Si -0.761 0.442 -0.114", "N -1.107 -0.733 1.121", "F -2.363 1.085 0.003", "N -0.948 0.083 -1.826", "Si -0.264 -1.290 -2.632", "Si -2.028 1.093 -2.748", "O 0.425 0.074 3.396", "O 1.737 -0.061 2.746", "O 2.080 2.454 1.975", "O -0.117 1.961 0.243", "O 1.967 -2.640 2.381", "H -0.204 -0.160 2.664", "H 1.443 -0.073 0.955", "H -0.605 -1.620 1.118", "H -2.090 -0.904 1.324", "H 1.036 -0.988 -3.290", "H -1.199 -1.779 -3.675", "H -0.025 -2.383 -1.654", "H -3.458 0.713 -2.631", "H -1.654 0.943 -4.181", "H -1.878 2.523 -2.389", "H 1.292 -1.136 -0.296", "H 1.352 2.449 1.322", "H 1.391 -2.830 1.626", "H 2.033 1.516 2.330", "H 1.738 0.416 -0.617", "H -0.794 2.641 0.363", "H 1.880 -1.640 2.525"], "saddle 3": ["N -0.915 -1.060 1.455", "Si -0.060 -0.047 0.156", "N 0.466 1.168 -1.319", "F -0.794 1.338 0.841", "N 1.532 0.186 0.982", "Si 1.703 1.492 2.093", "Si 2.801 -0.939 0.672", "O -1.868 -0.065 -0.925", "O -1.881 -1.035 -2.022", "O -3.355 -1.150 0.872", "O 0.376 -1.382 -0.801", "O -1.130 0.588 -3.890", "H -0.117 1.095 -2.164", "H -2.238 -1.157 1.243", "H 0.452 2.148 -1.028", "H 1.424 0.958 -1.608", "H 1.538 2.829 1.458", "H 3.069 1.465 2.680", "H 0.745 1.425 3.230", "H 3.976 -0.584 1.513", "H 3.273 -0.925 -0.739", "H 2.447 -2.344 1.009", "H -0.801 -0.645 2.382", "H -2.593 -0.412 -0.301", "H -3.827 -0.517 1.433", "H -0.360 -1.536 -1.452", "H -0.510 -1.996 1.510", "H -1.872 1.181 -4.076", "H -1.484 -0.079 -3.206"], "intermediate 3": ["N -1.403 -0.469 1.387", "Si -0.183 0.305 0.039", "N 0.954 1.186 -1.321", "F -0.737 1.874 0.514", "N 1.167 0.426 1.286", "Si 2.278 -0.878 1.442", "Si 1.277 1.849 2.245", "O -1.551 0.383 -1.109", "O -1.701 -0.800 -1.974", "O -3.312 -2.062 -0.388", "O 0.319 -1.250 -0.474", "O -0.175 0.001 -3.899", "H 0.671 0.914 -2.273", "H -2.129 -1.047 0.939", "H 0.896 2.206 -1.265", "H 1.939 0.938 -1.209", "H 3.269 -0.543 2.505", "H 3.079 -1.151 0.217", "H 1.655 -2.163 1.865", "H 1.521 3.095 1.466", "H 2.437 1.723 3.173", "H 0.093 2.094 3.114", "H -1.881 0.252 1.934", "H -2.698 -1.623 -1.073", "H -3.045 -2.993 -0.371", "H -0.324 -1.487 -1.187", "H -0.903 -1.063 2.052", "H -0.831 -0.340 -3.195", "H -0.681 0.626 -4.438"], "saddle 4": ["N -1.133 -1.578 1.456", "Si 0.109 -0.689 0.378", "N 0.696 0.433 1.918", "F 1.289 -1.858 0.930", "N 1.400 0.068 -0.684", "Si 0.941 1.430 -1.630", "Si 2.978 -0.611 -0.705", "O -0.397 -1.716 -1.017", "O -1.630 -2.479 -0.743", "O -3.183 -0.491 -1.564", "O -1.042 0.601 0.045", "O -1.594 2.888 1.291", "H -0.051 0.604 2.596", "H -1.840 -0.988 1.894", "H 1.464 -0.014 2.424", "H 1.035 1.348 1.611", "H 2.091 1.791 -2.513", "H 0.657 2.666 -0.848", "H -0.202 1.203 -2.553", "H 3.049 -2.018 -1.187", "H 3.832 0.175 -1.642", "H 3.681 -0.558 0.608", "H -1.619 -2.234 0.402", "H -3.009 -0.354 -2.507", "H -2.679 -1.324 -1.323", "H -1.764 0.341 -0.558", "H -0.740 -2.195 2.166", "H -1.380 2.033 0.825", "H -0.961 3.524 0.928"], "intermediate 4": ["N -1.109 -1.564 1.497", "Si 0.096 -0.698 0.412", "N 0.719 0.457 1.927", "F 1.299 -1.857 0.943", "N 1.381 0.058 -0.672", "Si 0.915 1.417 -1.615", "Si 2.959 -0.621 -0.701", "O -0.385 -1.717 -1.015", "O -1.599 -2.513 -0.779", "O -3.179 -0.473 -1.601", "O -1.051 0.596 0.063", "O -1.597 2.892 1.293", "H -0.022 0.652 2.605", "H -1.816 -0.970 1.926", "H 1.481 0.004 2.437", "H 1.074 1.360 1.602", "H 2.058 1.778 -2.508", "H 0.637 2.657 -0.836", "H -0.234 1.192 -2.532", "H 3.032 -2.030 -1.178", "H 3.806 0.162 -1.650", "H 3.676 -0.558 0.604", "H -1.655 -2.350 0.251", "H -2.964 -0.294 -2.528", "H -2.696 -1.313 -1.384", "H -1.773 0.332 -0.537", "H -0.701 -2.152 2.223", "H -1.385 2.031 0.834", "H -0.965 3.523 0.918"], "saddle 5": ["N 0.875 0.454 1.550", "Si -0.628 -0.311 0.535", "N -1.805 -0.261 1.876", "F 0.055 -1.798 1.045", "N 1.029 -0.548 -1.200", "Si 2.054 -1.941 -0.983", "Si 1.626 0.982 -1.790", "O -1.341 -1.053 -2.041", "O -1.674 -1.127 -0.608", "O -2.505 1.191 -2.417", "O -0.820 1.264 -0.098", "O -0.687 0.624 4.199", "H 0.125 -0.807 -1.760", "H 1.114 1.399 1.242", "H -2.619 0.315 1.659", "H -2.157 -1.185 2.133", "H 2.787 -1.871 0.306", "H 1.256 -3.185 -1.057", "H 3.090 -2.004 -2.052", "H 2.030 1.896 -0.695", "H 0.615 1.636 -2.648", "H 2.849 0.759 -2.613", "H 1.725 -0.112 1.497", "H -2.018 1.685 -3.092", "H -1.175 0.325 3.363", "H -2.041 0.273 -2.370", "H 0.627 0.522 2.547", "H -1.461 1.322 -0.835", "H -0.926 1.557 4.308"], "the products' complex": ["N -1.474 -0.002 0.920", "Si -1.786 -0.054 -1.018", "N -2.979 1.194 -0.856", "F -2.034 -0.200 -2.704", "N 1.566 -1.068 0.953", "Si 1.806 -2.395 -0.118", "Si 2.106 -0.868 2.573", "O -0.189 0.400 -1.352", "O 0.552 1.166 -0.345", "O -0.969 3.340 -0.539", "O -2.127 -1.683 -0.768", "O 2.849 1.548 -1.511", "H -3.611 1.353 -1.639", "H -1.208 0.928 1.252", "H -3.471 1.335 0.024", "H 1.251 -0.182 0.482", "H 2.503 -1.973 -1.362", "H 0.536 -3.049 -0.529", "H 2.639 -3.417 0.569", "H 1.138 -0.029 3.329", "H 3.436 -0.204 2.689", "H 2.212 -2.199 3.223", "H -2.298 -0.306 1.445", "H -0.294 2.606 -0.432", "H -1.785 2.819 -0.703", "H -2.347 -2.158 -1.582", "H -0.702 -0.628 1.175", "H 2.740 2.310 -2.096", "H 1.940 1.416 -1.080"]}, "run_times": ["search by a learned potential (OrbMol-v2) plus a model of solvation (29 atoms): 866 s on 32 vCPUs (Intel Xeon).", "convergence of saddles, with the descents to their ends, by B3LYP-D4 in C-PCM water, in PySCF, 19 runs (29 atoms): 147 to 2,746 s each on 8 vCPUs (AMD EPYC, Intel Xeon).", "relaxation of the lowest candidates by B3LYP-D4 in C-PCM water, in PySCF, 8 runs (17 to 29 atoms): 243 to 617 s each on 8 vCPUs (AMD EPYC, Intel Xeon).", "vibrations by B3LYP-D4 in C-PCM water, in PySCF, 11 runs (29 atoms): 504 to 1,109 s each on 32 vCPUs (AMD EPYC, Intel Xeon).", "def2-TZVPD single points in PySCF, in four functionals in SMD water, and in ωB97M-V also in C-PCM and a vacuum, 14 runs (29 atoms): 490 to 799 s each on 8 vCPUs (AMD EPYC, Intel Xeon).", "search by a learned potential (OrbMol-v2) plus a model of solvation, 3 runs (11 to 17 atoms): 86 to 329 s each on 16 vCPUs (AMD EPYC).", "vibrations by B3LYP-D4 in C-PCM water, in PySCF (17 atoms): 257 s on 16 vCPUs (AMD EPYC).", "relaxation of the lowest candidates by B3LYP-D4 in C-PCM water, in PySCF, 4 runs (4 to 12 atoms): 19 to 139 s each on 4 vCPUs (AMD EPYC).", "vibrations by B3LYP-D4 in C-PCM water, in PySCF, 4 runs (4 to 12 atoms): 13 to 170 s each on 4 vCPUs (AMD EPYC).", "search by a learned potential (OrbMol-v2) plus a model of solvation, 2 runs (4 to 10 atoms): 60 to 133 s each on 4 vCPUs (AMD EPYC).", "def2-TZVPD single points in PySCF, in four functionals in SMD water, and in ωB97M-V also in C-PCM and a vacuum, 5 runs (4 to 17 atoms): 22 to 229 s each on 4 vCPUs (AMD EPYC, Intel Xeon)."]}